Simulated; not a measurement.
{"formula": "KAgO", "space_group": "I4/mmm", "property": "point defect", "of": {"defect": "interstitial H"}, "method": {"name": "DD-RSH-CAM supercell at one k-point, with the atoms held where r²SCAN left them after a search in PBEsol, and corrected for its size", "program": "VASP 6.6.1, with our DFT code for the band gap and the permittivities, and pydefect 0.10.1 for the correction"}, "notes": ["Charges from +1 to −1 were calculated, in a supercell of 48 atoms whose images lie 10.9 Å apart. There, at one mean-value k-point, away from Γ, VASP relaxed ten defect structures with PBEsol, and then, with r²SCAN, the best at each charge that the defect held. A relaxation stops, often at its first step in the second functional, once it is predicted to gain under 4 meV more in the first or 8 meV in the second, and that gain is counted. One that runs out of steps may have up to 50 meV left. The size correction (after Kumagai and Oba) uses a static permittivity of 5.0 to 6.3 by axis.", "VASP then ran DD-RSH-CAM on four of the defect's structures and on the perfect cell, with the atoms held. Those are the states that were stable in r²SCAN or might become so, and the hybrid hasn't tested any other charge. The valence-band top is the perfect cell's highest level, moved by r²SCAN's step from its k-point to the true top, and the gap of 4.3 eV is DD-RSH-CAM's by our DFT code. DD-RSH-CAM's share of exact exchange falls from 100% at short range to 27% at long range, which is the inverse of the crystal's electronic permittivity, and is half way between at 0.4 Å.", "Only its likeliest places were calculated, so a lower one may have been missed. Only the nearest neighbours are listed, so longer bonds may be left out.", "The remaining notes are on the crystal's structure and ground state.", "r²SCAN puts Cu's and Ag's filled d levels too high, so such a compound's gap is typically 0.8 to 1.5 eV too narrow, and can close."], "caution": "Some of these results are doubtful; see the notes after them.", "structure": {"cell": {"a": 9.837, "c": 5.447}, "sites": [["K", "8i", 0.3213, 0, 0], ["Ag", "8h", 0.3513, 0.3513, 0], ["O", "8j", 0.2049, 0.5, 0]], "relaxed_in": "r²SCAN", "starting_structure": "a measured one from the Crystallography Open Database"}, "values": {"host_band_gap_eV": 4.25, "stable_charges": [1, 0, -1], "transition_levels": [{"charges": "+1/0", "above_valence_band_eV": 3.37, "below_conduction_band_eV": 0.89}, {"charges": "0/-1", "above_valence_band_eV": 3.59, "below_conduction_band_eV": 0.66}]}, "ground_state": {"method": "r²SCAN", "program": "our DFT code", "energy_above_hull_meV_per_atom": 0, "magnetic_order": "none"}, "notes_on_the_results": {"notes": ["As the Fermi level rises through the gap, the defect's charge goes from +1 to 0, then −1. (+1/0) lies 3.37 eV above the valence-band top and 0.89 eV below the conduction-band bottom. (0/−1) lies 3.59 eV above the valence-band top and 0.66 eV below the conduction-band bottom.", "Counting from the valence-band top, the study from r²SCAN's energies, in HSE06's gap of 2.9 eV, has (+1/0) at 1.89 eV; (0/−1) unsettled at 2.67 eV. That puts (+1/0) 1.05 eV below HSE06's conduction-band bottom. That study's energy at a charge of 0 isn't plain r²SCAN's, whose self-interaction tends to spread a carrier. The trapped electron's energy is taken from its orbital, as calculated in the same structure without that carrier. Not all of that study's levels are settled.", "At a charge of +1, it has 1 O at 0.96 Å. At a charge of 0, with one unpaired electron and 74% of the atoms' spin on two Ag and two O, it has 1 O at 0.99 Å, and one O atom has moved 1.0 Å towards it. At a charge of −1, it has 4 K at 2.95 Å and 8 Ag at 3.34 to 3.59 Å.", "With self-interaction taken out, the study in r²SCAN traps an electron 1.05 eV from the conduction-band bottom, at a charge of 0. Methods can differ by half an eV or more on such a carrier, even on one structure.", "The charge 0 is stable by only 0.11 eV, which is within this method's error, so it may not be stable at all. In our tests on nine oxides of Zn, Cd or main-group metals, DD-RSH-CAM's gap was always wider than the measured one, by 0.7 eV on average. So this gap may be too wide, and levels may lie nearer one edge or both than is given."], "on_the_method": {"known_error": "This sort of defect wasn't checked systematically, but donors' levels deeper than 0.1 eV were 0.4 eV from measured ones on average, and anion vacancies' 0.2 eV."}}, "run_times": {"this_property": ["Our DFT code, r²SCAN DFPT permittivity and Born charges with their ground state (12 atoms, 81 k-points, further k-points of its own for the field's response): 11 s on 16 vCPUs (AMD EPYC).", "Our DFT code, RPA@r²SCAN dielectric matrix at one q-point with its ground state (12 atoms, 3 k-points, 1,099 empty bands, 150 eV screening cutoff): 46 s on 16 vCPUs (Intel Xeon).", "Our DFT code, DD-RSH-CAM single point (12 atoms, 45 k-points): 46 s on 16 vCPUs (Intel Xeon).", "Our DFT code, DD-RSH-CAM's screened stand-in single point with band energies (12 atoms, 45 k-points, bands at 2 k-points): 2.5 min on 16 vCPUs (Intel Xeon).", "Our DFT code, r²SCAN single point (12 atoms, 45 k-points): 5 s on 4 vCPUs (Intel Xeon).", "Our DFT code, HSE06 single point with band energies (12 atoms, 45 k-points, bands at 2 k-points): 47 s on 16 vCPUs (Intel Xeon).", "Our DFT code, r²SCAN single point with band energies (12 atoms, 81 k-points, bands at 4 k-points): 7 s on 4 vCPUs (Intel Xeon).", "Our DFT code, r²SCAN DFPT Γ-point phonons, permittivity and Born charges with their ground state (12 atoms, 81 k-points, further k-points of its own for the field's response): 36 s on 16 vCPUs (AMD EPYC).", "pydefect, finite-size charge corrections, 20 runs: 1 to 3 s each on 4 vCPUs, summing to 41 s.", "Its runs, timed or not, include those on the perfect crystal, and the semilocal search for the defect's structures."]}}